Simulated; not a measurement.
{"formula": "Mg3NiRh2Sn3", "space_group": "P-62m", "property": "optical response and colour of a metal", "method": {"name": "r²SCAN", "program": "dft", "known_error": "In our tests on 21 metals, its reflectance near 633 nm missed the measured one by 4 percentage points in the median, but by 19 to 28 in copper, TiN and AuAl₂, and in an earlier test by 38 in VN."}, "notes": ["The spectrum is that of independent particles, without local fields or spin–orbit coupling. The free electrons' damping isn't calculated, but taken as 0.1 eV. The transitions between bands are smeared by 0.1 eV, and their lifetimes, which would smooth peaks and dips, are left out.", "A reflectance is a flat surface's at normal incidence, and the colour is that of its mirror reflection in daylight. They and ε are means over polarisations. The film is free-standing and has that mean ε, and the sunlight is AM1.5G. The sphere is far smaller than the wavelength, and a value for a range is a mean over photon energy. The dip is the lowest clear local minimum from 390 to 750 nm, and its place is only rough.", "The lowest plasmon is taken as the first energy at which ε₁ rises through zero with an ε₂ under 2, or under 5 if that zero is sharp. The strongest peak of energy loss can lie far higher. Over 8 eV ε₁ often grazes zero, so the plasmon can be many eV wide, and another zero could have counted. Its energy hasn't been tested against measurement."], "values": {"unscreened_plasma_energy_of_free_electrons_eV": 4.41, "least_unscreened_plasma_energy_over_polarisations_eV": 4.31, "polarisation_of_plasmon_and_onset": "none, as they are those of the mean ε", "lowest_plasmon_eV": 15.62, "interband_onset_eV": null, "reflectance_percent": {"450 nm": 44, "550 nm": 45, "633 nm": 61, "650 nm": 63}, "permittivity_at_633_nm": {"ε1": -7.3, "ε2": 13}, "dip_in_reflectance": {"wavelength_nm": 480, "reflectance_percent": 42}, "interband_ε2": {"0.5 eV": 83, "0.75 eV": 58, "1 eV": 43, "1.25 eV": 35, "1.5 eV": 23, "2 eV": 12, "3 eV": 13, "5 eV": 7.4}, "plasmonic_quality_−ε1/ε2_at_633_nm": 0.55, "colour_CIELAB": {"L*": 75, "a*": 9, "b*": 6, "C*": 11}, "sunlight_absorbed_by_an_opaque_piece_percent": 38, "daylight_through_a_10_nm_film_percent": 36, "width_of_hyperbolic_range_eV": 0.0, "absorption_of_a_small_sphere_in_water_um2_per_um3": {"400 to 700 nm": 19, "700 to 1350 nm": 4.4}, "mean_interband_ε2_from_800_to_2500_nm": 47}, "structure": {"cell": {"a": 7.422, "c": 3.311}, "sites": [["Mg", "3f", 0.3895, 0, 0], ["Ni", "1a", 0, 0, 0], ["Rh", "2d", "1/3", "2/3", 0.5], ["Sn", "3g", 0.7249, 0, 0.5]], "relaxed_in": "r²SCAN", "starting_structure": "a calculated one from the Alexandria database"}, "ground_state": {"method": "r²SCAN", "program": "dft", "energy_above_hull_meV_per_atom": 46, "magnetic_order": "none"}, "notes_on_the_results": {"notes": ["The free electrons' plasma energy is 4.41 eV (4.5 across c and 4.3 along c). The mean ε₁ first rises through zero at 2.45 eV, but with an ε₂ of 11 that is too damped to count as a plasmon. The lowest zero that is sharp, or has little loss, is the plasmon at 15.62 eV.", "Up to 8 eV, the mean ε₂ of the transitions between bands has a local peak of 16 at 3.3 eV. It is already over 1 at 0.3 eV, the lowest energy that is looked at, so no onset is given. A clear window, in which it stays under 1 just above the plasmon, is looked for only where the plasmon lies under 5 eV.", "Between 0.5 and 5 eV, a small sphere of it in water absorbs with its most prominent peak at 2.15 eV, where its cross-section for each volume is 23 μm² per μm³ and ε is −2.3 + 8.0i for the polarisation that absorbs most. By 5 eV that cross-section has risen further, to 70. The sphere's plasmon needs ε₁ near −3.5 and a small ε₂.", "From 2.24 eV to 2.67 eV, ε₁ is negative for one polarisation and positive for another, and that is the widest of several such stretches. But to count as hyperbolic it has to be larger in size than ε₂ in both, and no such range is 0.05 eV wide. Within that stretch it comes nearest at 2.50 eV, where ε is 2.3 + 10i across c and −2.6 + 12i along c."]}, "run_times": {"this_property": ["r²SCAN single point with independent-particle optics (9 atoms, 468 k-points, 126 bands, k·p interpolation between the k-points): 95 s on 4 vCPUs (AMD EPYC)."]}}